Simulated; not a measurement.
{"formula": "Cu2O(SeO3)", "space_group": "P2_1/c", "property": "magnetic ground state among collinear orders", "method": {"name": "r²SCAN+U (U = 3 eV on Cu)", "program": "dft", "known_error": "It can choose the wrong order, or give one to a crystal that really has none, and on three antiferromagnets of divalent Cu in our tests, r²SCAN with a U made the strongest coupling 1.3 to 1.9 times the measured one. Its competing phases and elements may have used one too. Put on one zero, their energies agreed within 0.13 meV per atom in nine of ten, but about one magnetic run in fifty ended in another state."}, "notes": ["The moments are spins alone, and a site's is that within a sphere whose radius is about 0.4 of its atom's shortest bond.", "A label such as Cu1 counts that element's sites, in the structure's order.", "In our tests on ten oxides and oxychlorides of divalent Cu, the gap in r²SCAN with a U missed measured ones by 0.4 eV on average, and was from 1.0 too narrow to 0.4 too wide."], "caution": "Some of these results are doubtful; see the notes after them.", "structure": {"cell": {"a": 6.979, "b": 5.97, "c": 10.756, "beta": 127.98}, "sites": [["Cu", "2a", 0, 0, 0], ["Cu", "2b", 0.5, 0, 0], ["Cu", "4e", 0.0067, 0.2049, 0.2593], ["Se", "4e", 0.3332, 0.5768, 0.098], ["O", "4e", 0.0881, 0.563, 0.8991], ["O", "4e", 0.1528, 0.0315, 0.8997], ["O", "4e", 0.2376, 0.7161, 0.6572], ["O", "4e", 0.453, 0.2131, 0.4012]], "relaxed_in": "r²SCAN+U (U = 3 eV on Cu)", "starting_structure": "a calculated one from the Materials Project"}, "values": {"magnetic_order": "antiferromagnetic", "kind_of_order_is_decided_in_this_method": true, "net_moment_μB_per_formula_unit": 0.0, "site_moments_μB": {"Cu1": [0.67, -0.67], "Cu2": [0.67, -0.67], "Cu3": [0.69, -0.69], "O2": [0.17, -0.17], "O3": [0.06, -0.06], "O4": [0.06, -0.06]}, "list_of_orders": [{"order": "the ground state's order (spins opposed in all of the Cu3–Cu3 pairs at 2.98 Å, none of the Cu1–Cu3 pairs at 3.02 Å, none of the Cu2–Cu3 pairs at 3.11 Å and all of the Cu3–Cu3 pairs at 5.63 Å)", "energy_meV_per_magnetic_atom": -5.4}, {"order": "spins opposed in all of the Cu3–Cu3 pairs at 2.98 Å, half of the Cu1–Cu3 pairs at 3.02 Å, none of the Cu2–Cu3 pairs at 3.11 Å and all of the Cu3–Cu3 pairs at 5.63 Å", "energy_meV_per_magnetic_atom": -3.4}, {"order": "spins opposed in all of the Cu3–Cu3 pairs at 2.98 Å, none of the Cu1–Cu3 pairs at 3.02 Å, half of the Cu2–Cu3 pairs at 3.11 Å and none of the Cu3–Cu3 pairs at 5.63 Å", "energy_meV_per_magnetic_atom": -1.7}, {"order": "parallel spins", "energy_meV_per_magnetic_atom": 0}]}, "measured": ["Measured on Cu2OSeO3 (P213): net moment 0.143 μB/atom (at 2 K, by SQUID magnetometry, on a single crystal).", "Measured on Cu2SeO4 (P213): saturation moment per atom 0.1429 μB (single crystal, 2 K, SQUID magnetometry)."], "ground_state": {"method": "r²SCAN+U", "program": "dft", "energy_above_hull_meV_per_atom": 0}, "notes_on_the_results": {"notes": ["By their coarse meshes of k-points, the list's energies can be several meV off.", "Spins are opposed in all of the Cu3–Cu3 pairs at 2.99 Å and in none of the Cu1–Cu3 pairs at 3.02 Å.", "This is the lowest state found from 51 collinear starts. The list's distances and energies, per Cu, are from rougher runs with fewer k-points, on the structure relaxed from parallel spins. With the two compared states relaxed and with the full k-points, this state lies 6.0 meV per Cu below parallel spins. The list leaves out further states, from −1.7 up.", "The electrons with a U may settle in several states, and this is the lowest that a search found in this cell."]}}